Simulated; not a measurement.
{"formula": "AgBiSe2", "space_group": "R-3m", "property": "point defect", "of": {"defect": "interstitial Se"}, "method": {"name": "r²SCAN supercell at one k-point, searched from several starting structures in PBEsol, corrected for its size, and set against HSE06's band edges", "program": "VASP 6.6.1, with our DFT code for the band edges and the permittivity, and pydefect 0.10.1 for the correction"}, "notes": ["Charges from 0 to −2 were calculated, in a supercell of 48 atoms whose images lie 10.9 Å apart. There, at one mean-value k-point, away from Γ, VASP relaxed nine defect structures with PBEsol, and then, with r²SCAN, the best at each charge that the defect held. A relaxation stops, often at its first step in the second functional, once it is predicted to gain under 4 meV more in the first or 8 meV in the second, and that gain is counted. One that runs out of steps may have up to 50 meV left. The size correction (after Kumagai and Oba) uses a static permittivity of 41 to 105 by axis.", "Only its likeliest places were calculated, so a lower one may have been missed. Only the nearest neighbours are listed, so longer bonds may be left out.", "The remaining notes are on the crystal's structure and ground state.", "A measured crystal that otherwise matches it is reported with a distortion to a lower symmetry, which the calculated one lacks.", "r²SCAN puts Cu's and Ag's filled d levels too high, so such a compound's gap is typically 0.6 to 1.1 eV too narrow, and can close.", "With spin–orbit coupling a gap in r²SCAN is usually too narrow, so it needn't be nearer the real one than the gap without."], "caution": "The crystal's structure or ground state is in some doubt; see the notes after the results.", "values": {"host_band_gap_eV": 0.72, "stable_charges": [0], "further_charges_may_be_stable": true, "transition_levels": [], "formation_energy_with_fermi_level_at_valence_band_top_eV": {"0": 1.33, "-2": 3.22}, "formation_energy_with_fermi_level_in_mid_gap_eV": 1.33, "growth_for_these_energies": {"favours_the_defect": "most", "chemical_potentials_from_elements_at_0_K_eV": {"Se": -0.04}, "in_equilibrium_with": ["solid AgSe₂ (structure by analogy)", "solid Bi₂Se₃ from the Materials Project"]}, "opposite_growth": {"chemical_potentials_from_elements_at_0_K_eV": {"Se": -0.42}, "in_equilibrium_with": ["elemental Ag", "solid Bi₂Se₃ from the Materials Project"], "adds_to_formation_energy_eV": 0.38}}, "structure": {"cell": {"a": 4.171, "c": 19.801}, "sites": [["Ag", "3a", 0, 0, 0], ["Bi", "3b", 0, 0, 0.5], ["Se", "6c", 0, 0, 0.2538]], "relaxed_in": "r²SCAN", "starting_structure": "a measured one from the Crystallography Open Database"}, "ground_state": {"method": "r²SCAN", "program": "our DFT code", "energy_above_hull_meV_per_atom": 0, "magnetic_order": "none"}, "notes_on_the_results": {"notes": ["Aligned by the mean electrostatic potential, HSE06's valence-band top lies 0.24 eV below r²SCAN's, and its conduction-band bottom level with r²SCAN's, whose gap is 0.48 eV with the supercell's settings. These values leave out spin–orbit coupling, which narrows the ground state's gap by 0.28 eV. Unless it is said below, a deep level stays put while those edges move, so its depth changes by that edge's shift.", "The defect is neutral at every Fermi level, with no level in the gap. No negative state was found to be stable in the gap (though the crossing (0/−2) lies only 0.22 eV inside the conduction band).", "At a charge of 0, it has 1 Se at 2.32 Å and 2 Ag at 2.59 Å, and one Se atom has moved 1.2 Å away from it.", "At a charge of −2 it or the atoms near it can rearrange, but the best such structure that was found misses being stable by 0.44 eV where it comes nearest: it has 1 Ag at 2.54 Å, 3 Bi at 2.81 to 2.86 Å and 1 Se at 2.91 Å, and one Se atom has moved 1.0 Å away from it.", "From its element at 0 K, whatever else that would form, it costs 0.04 eV less.", "No run was made at a positive charge, since the search stops where PBEsol shows no level of the defect's own for more holes, so such a state isn't ruled out.", "The remaining notes are on the crystal's structure and ground state.", "The crystal's relaxation began in space group P-3m1 with 12 atoms in the primitive cell, and ended within 0.03 Å of the higher symmetry of space group R-3m.", "Learned potentials relaxed some other structures of this formula and put them higher, and DFT didn't calculate them, so one may still be lower."], "on_the_method": {"known_error": "This sort of defect wasn't checked systematically, but donors' levels deeper than 0.1 eV were 0.4 eV from measured ones on average, and anion vacancies' 0.6 eV; formation energies were 0.5 eV off for Schottky and Frenkel pairs, nearly all in halides, and a like calculation of neutral oxygen vacancies was 0.8 eV off."}}, "run_times": {"this_property": ["Our DFT code, HSE06 single point with band energies (4 atoms, 196 k-points, bands at 7 k-points): 80 s on 16 vCPUs (AMD EPYC).", "Our DFT code, HSE06 single point (4 atoms, 196 k-points): 23 s on 16 vCPUs (AMD EPYC).", "Our DFT code, r²SCAN single point with band energies (4 atoms, 196 k-points, bands at 4 k-points): 7 s on 4 vCPUs (AMD EPYC).", "Our DFT code, r²SCAN DFPT Γ-point phonons, permittivity and Born charges with their ground state (4 atoms, 256 k-points, 1,372-point k-mesh for the density and further k-points of its own for the field's response): 53 s on 16 vCPUs (AMD EPYC).", "pydefect, finite-size charge corrections, 5 runs: 3 s each on 4 vCPUs, summing to 15 s.", "Its runs, timed or not, include those on the perfect crystal, and any on an element, but not those behind its hull of competing phases."]}}